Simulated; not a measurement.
{"formula": "Ba2Al2Ge2P", "space_group": "C2/m", "property": "orbital make-up of the electronic states", "method": {"name": "r²SCAN, with Löwdin's projections of the states", "program": "our DFT code", "known_error": "In our tests on 61 crystals, our DFT code and VASP agreed within 0.05 eV on a centre and 1 point on a share nine times in ten, but another choice of orbitals often changes a share by 10 to 60% of itself, and typically moves a centre by 0.1 eV, or by 0.3 for an early metal's d and 0.7 for a metal's p."}, "notes": ["Our DFT code projects the states on free atoms' orbitals, made orthogonal by Löwdin's method, and our own script averages over energy, so counts and shares are approximate.", "A shell's centre is the mean energy of the middle 80% of its filled states, over all its element's atoms, and its marks are the means around their 10% and 90% points. Its count includes its share of the bonds, so a formally empty shell has one too.", "Energies are from the Fermi level, and states are counted down to −17 eV. A shell may have gaps between its marks, so its centre is a mean and needn't be a level. Weight in a distant band can pull a mark far out, and the centre too.", "Densities of states are of both spins, and are converged to about 5%, except beside narrow peaks and in dips. Those at the Fermi level are averaged over about 0.1 eV, so beside a steep edge they take in its tail.", "The rest of the states lies in shells that aren't named, such as most elements' outer s, or in no orbital, as between the atoms. Most metals' empty p shells aren't projected on, so their neighbours' counts and shares take in part of that weight.", "The empty d shell of Ba is projected on for the shares, and not for the counts.", "The d shell of Ba is wide enough to take in part of the neighbours' states, so its weight at the Fermi level can be too high.", "These states are calculated without spin–orbit coupling, which would split Ba 5p."], "values": {"filled_shells": {"Ba 5p": {"electrons_per_atom": 6.0, "centre_eV": -13.4, "lower_mark_eV": -13.7, "upper_mark_eV": -12.6}, "Al 3p": {"electrons_per_atom": 2.0, "centre_eV": null, "lower_mark_eV": null, "upper_mark_eV": -1.1}, "Ge 4s": {"electrons_per_atom": 1.5, "centre_eV": -7.67, "lower_mark_eV": -9.5, "upper_mark_eV": -3.2}, "Ge 4p": {"electrons_per_atom": 3.5, "centre_eV": -1.75, "lower_mark_eV": -4.9, "upper_mark_eV": -0.2}, "P 3p": {"electrons_per_atom": 4.5, "centre_eV": -2.22, "lower_mark_eV": -5.4, "upper_mark_eV": -0.5}}, "states_at_the_fermi_level_per_eV_per_atom": 0.55, "mean_states_per_eV_per_atom_in_ranges_from_the_fermi_level": {"−1.5 to 0 eV": 0.61, "−0.3 to 0 eV": 0.66, "0 to 0.3 eV": 0.39, "0 to 1.5 eV": 0.16}, "shares_at_the_fermi_level_percent": {"Ge 4p": 57, "P 3p": 16, "Ba 5d": 15, "Al 3p": 6, "Ge 4s": 1, "the rest": 5}, "states_at_the_fermi_level_per_eV_per_atom_of_its_element": {"Ba 5d": 0.28, "Al 3p": 0.12, "Ge 4s": 0.019, "Ge 4p": 1.09, "P 3p": 0.62}}, "structure": {"cell": {"a": 13.088, "b": 4.285, "c": 8.112, "beta": 124.24}, "sites": [["Ba", "4i", 0.4405, 0, 0.6772], ["Al", "4i", 0.2012, 0, 0.0695], ["Ge", "4i", 0.1837, 0, 0.7312], ["P", "2a", 0, 0, 0]], "relaxed_in": "r²SCAN", "starting_structure": "a calculated one from the Alexandria database"}, "ground_state": {"method": "r²SCAN", "program": "our DFT code", "energy_above_hull_meV_per_atom": 88, "magnetic_order": "none"}, "notes_on_the_results": {"notes": ["Part of Al 3p lies far down, among the s bands, which pull its lower mark down to −9.8 eV, and can pull its centre too, which comes out at −4.40 eV, so neither is given as a value.", "Within 1.5 eV of the Fermi level the density of states, per eV and atom and averaged over about 0.1 eV, is highest (0.73) at −0.85 eV. It stays above half of that from −2.68 to +0.18 eV, which reaches beyond those 1.5 eV. Within 1.5 eV of the Fermi level it is lowest (0.025) at +0.65 eV."]}, "run_times": {"this_property": ["Our DFT code, r²SCAN single point with density of states, 2 runs (7 atoms, 9×9×9 k-mesh, 17×17×17 k-mesh for the density of states): 48 to 71 s each on 16 vCPUs (AMD EPYC).", "Of these, the runs added for the analysis of the shells (methods run: r²SCAN) used 13 vCPU-minutes.", "Of these, the runs added for the analysis of the Fermi level (methods run: r²SCAN) used 19 vCPU-minutes.", "A calculation may also rest on runs that weren't added for it."]}}